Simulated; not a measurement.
{"material": "amorphous La₀.₇Sr₀.₃O₁.₃₅ on GaN", "family": "amorphous insulators on GaN and silicon carbide", "design": {"channel": "GaN", "host": "La", "guest": "Sr", "share": 0.3, "nitrogen": 0}, "what": "one periodic stack of amorphous La₀.₇Sr₀.₃O₁.₃₅ and GaN(0001), with two interfaces", "formula": "Ga120La28Sr12H18N120O63", "method": "Quenched from the melt with the learned potential PET-MAD, and partly relaxed in r²SCAN with the channel's inner planes held. The barriers use this stack's line-up, HSE06 edges for the channel, and dielectric-dependent PBE0 edges for the vibrating glass. The channel is two mirrored halves, whose backs are capped with hydrogen and face each other across a gap.", "check_against_measurements": {"summary": "Barriers for holes were compared with 18 photoemission values from three groups, mostly of simple oxides on GaN. A change of insulator within one group's values was 0.63 eV off, against 1.03 eV for predicting no change, but among the metal oxides alone it was hardly better than predicting no change. Barriers for electrons failed the same check (1.6 eV off, no better than no change), and oxynitrides, the interface's own dipole and the other properties are unchecked.", "properties": {"barrier for holes": {"bar": "missed, with an error in a change of 0.63 eV, where 0.5 was allowed and predicting no change gives 1.03", "least_change_taken_as_resolved": "0.65 eV"}}, "failed": {"barrier for electrons": "an error in a change of 1.63 eV, against a bar of 0.50 and 1.60 for predicting no change"}}, "known_limit": "Against 12 measured cases on GaN and SiC, ten of this method's conduction edges were within about 0.8 eV, as often high as low. MgO's was about 3 eV too low, and that of an oxide of Al and Ti 1.5 eV too high. So a change in the barrier for electrons between insulators was no better than predicting none.", "caveats": ["By our own rule, a cell is partly crystallised if its cations' strongest Bragg peak is over half a perfect crystal's. Glassy ones have 0.15 to 0.4 of it, and some lie between.", "The hybrid's gaps of these glasses can miss those of real films by about 2 eV either way. Silica's is 9.9 eV against a measured 8.9 (Afanas'ev and Stesmans, 2000), and MgO's barriers on GaN are 2.3 eV for holes and 0.1 for electrons, against a measured 1.2 and 2.8 (Supardan and colleagues, 2019)."], "caution": "Some of these results are doubtful; see the notes after them.", "against_photoemission": "This very pair wasn't compared. In the check's La₂O₃ on GaN, the barrier for holes is 0.97 eV below one group's measured value. This design may miss by another amount.", "quench_ps": 13.8, "partly_crystallised": false, "strongest_bragg_peak_of_the_cations": 0.432, "barriers_ev": {"electrons": 2.24, "holes": -0.634}, "r2scan_gap_at_one_k_point_ev": 1.17, "largest_force_left_ev_angstrom": 0.527, "structure_from_learned_potential": {"lattice_angstrom": [[9.567, 5.524, 0.0], [-9.567, 5.524, 0.0], [0.0, 0.0, 48.251]], "sites_fractional": [["Ga", 0.0047, 0.5066, 0.5832], ["Ga", 0.1623, 0.8412, 0.5824], ["Ga", 0.995, 0.9962, 0.5735], ["Ga", 0.1667, 0.3379, 0.5704], ["Ga", 0.3318, 0.6675, 0.5829], ["Ga", 0.3349, 0.1667, 0.571], ["Ga", 0.4883, 0.4893, 0.5838], ["Ga", 0.6633, 0.8341, 0.5828], ["Ga", 0.4944, 0.9959, 0.5835], ["Ga", 0.6661, 0.3269, 0.584], ["Ga", 0.8248, 0.6645, 0.582], ["Ga", 0.8426, 0.1711, 0.5839], ["N", 0.1674, 0.6748, 0.5692], ["N", 0.3318, 0.999, 0.5667], ["N", 0.1646, 0.1662, 0.5678], ["N", 0.3338, 0.5029, 0.5666], ["N", 0.4974, 0.833, 0.5686], ["N", 0.5028, 0.3335, 0.5677], ["N", 0.6556, 0.6612, 0.5695], ["N", 0.8314, 0.0011, 0.5679], ["N", 0.6688, 0.1617, 0.5701], ["N", 0.8316, 0.4982, 0.5697], ["N", 0.9934, 0.8298, 0.5669], ["N", 0.9993, 0.3377, 0.5671], ["Ga", 0.167, 0.6672, 0.5285], ["Ga", 0.3337, 0.996, 0.5263], ["Ga", 0.1658, 0.1658, 0.5242], ["Ga", 0.3378, 0.505, 0.5263], ["Ga", 0.4997, 0.8334, 0.5283], ["Ga", 0.505, 0.3377, 0.5267], ["Ga", 0.6656, 0.6666, 0.5286], ["Ga", 0.8296, 0.9998, 0.5269], ["Ga", 0.6662, 0.1657, 0.529], ["Ga", 0.8332, 0.4997, 0.5287], ["Ga", 0.9992, 0.8299, 0.5265], ["Ga", 0.9955, 0.334, 0.5264], ["N", 0.0, 0.5, 0.5144], ["N", 0.1667, 0.8333, 0.5144], ["N", 0.0, 0.0, 0.5144], ["N", 0.1667, 0.3333, 0.5144], ["N", 0.3333, 0.6667, 0.5144], ["N", 0.3333, 0.1667, 0.5144], ["N", 0.5, 0.5, 0.5144], ["N", 0.6667, 0.8333, 0.5144], ["N", 0.5, 0.0, 0.5144], ["N", 0.6667, 0.3333, 0.5144], ["N", 0.8333, 0.6667, 0.5144], ["N", 0.8333, 0.1667, 0.5144], ["Ga", 0.0, 0.5, 0.4738], ["Ga", 0.1667, 0.8333, 0.4738], ["Ga", 0.0, 0.0, 0.4738], ["Ga", 0.1667, 0.3333, 0.4738], ["Ga", 0.3333, 0.6667, 0.4738], ["Ga", 0.3333, 0.1667, 0.4738], ["Ga", 0.5, 0.5, 0.4738], ["Ga", 0.6667, 0.8333, 0.4738], ["Ga", 0.5, 0.0, 0.4738], ["Ga", 0.6667, 0.3333, 0.4738], ["Ga", 0.8333, 0.6667, 0.4738], ["Ga", 0.8333, 0.1667, 0.4738], ["N", 0.1667, 0.6667, 0.4606], ["N", 0.3333, 1.0, 0.4606], ["N", 0.1667, 0.1667, 0.4606], ["N", 0.3333, 0.5, 0.4606], ["N", 0.5, 0.8333, 0.4606], ["N", 0.5, 0.3333, 0.4606], ["N", 0.6667, 0.6667, 0.4606], ["N", 0.8333, 1.0, 0.4606], ["N", 0.6667, 0.1667, 0.4606], ["N", 0.8333, 0.5, 0.4606], ["N", 0.0, 0.8333, 0.4606], ["N", 1.0, 0.3333, 0.4606], ["Ga", 0.1667, 0.6667, 0.42], ["Ga", 0.3333, 1.0, 0.42], ["Ga", 0.1667, 0.1667, 0.42], ["Ga", 0.3333, 0.5, 0.42], ["Ga", 0.5, 0.8333, 0.42], ["Ga", 0.5, 0.3333, 0.42], ["Ga", 0.6667, 0.6667, 0.42], ["Ga", 0.8333, 1.0, 0.42], ["Ga", 0.6667, 0.1667, 0.42], ["Ga", 0.8333, 0.5, 0.42], ["Ga", 0.0, 0.8333, 0.42], ["Ga", 1.0, 0.3333, 0.42], ["N", 0.0, 0.5, 0.4067], ["N", 0.1667, 0.8333, 0.4067], ["N", 0.0, 0.0, 0.4067], ["N", 0.1667, 0.3333, 0.4067], ["N", 0.3333, 0.6667, 0.4067], ["N", 0.3333, 0.1667, 0.4067], ["N", 0.5, 0.5, 0.4067], ["N", 0.6667, 0.8333, 0.4067], ["N", 0.5, 0.0, 0.4067], ["N", 0.6667, 0.3333, 0.4067], ["N", 0.8333, 0.6667, 0.4067], ["N", 0.8333, 0.1667, 0.4067], ["Ga", 0.0, 0.5, 0.3662], ["Ga", 0.1667, 0.8333, 0.3662], ["Ga", 0.0, 0.0, 0.3662], ["Ga", 0.1667, 0.3333, 0.3662], ["Ga", 0.3333, 0.6667, 0.3662], ["Ga", 0.3333, 0.1667, 0.3662], ["Ga", 0.5, 0.5, 0.3662], ["Ga", 0.6667, 0.8333, 0.3662], ["Ga", 0.5, 0.0, 0.3662], ["Ga", 0.6667, 0.3333, 0.3662], ["Ga", 0.8333, 0.6667, 0.3662], ["Ga", 0.8333, 0.1667, 0.3662], ["N", 0.1667, 0.6667, 0.3529], ["N", 0.3333, 1.0, 0.3529], ["N", 0.1667, 0.1667, 0.3529], ["N", 0.3333, 0.5, 0.3529], ["N", 0.5, 0.8333, 0.3529], ["N", 0.5, 0.3333, 0.3529], ["N", 0.6667, 0.6667, 0.3529], ["N", 0.8333, 1.0, 0.3529], ["N", 0.6667, 0.1667, 0.3529], ["N", 0.8333, 0.5, 0.3529], ["N", 0.0, 0.8333, 0.3529], ["N", 1.0, 0.3333, 0.3529], ["H", 0.3333, 1.0, 0.3318], ["H", 0.1667, 0.1667, 0.3318], ["H", 0.3333, 0.5, 0.3318], ["H", 0.5, 0.8333, 0.3318], ["H", 0.6667, 0.6667, 0.3318], ["H", 0.6667, 0.1667, 0.3318], ["H", 0.8333, 0.5, 0.3318], ["H", 0.0, 0.8333, 0.3318], ["H", 1.0, 0.3333, 0.3318], ["Ga", 0.0002, 0.5094, 0.9961], ["Ga", 0.1725, 0.8313, 0.9985], ["Ga", 0.9942, 0.9905, 0.999], ["Ga", 0.1678, 0.3342, 0.0104], ["Ga", 0.327, 0.656, 0.9969], ["Ga", 0.3298, 0.1728, 0.9978], ["Ga", 0.5128, 0.5024, 0.9957], ["Ga", 0.6666, 0.8355, 0.9988], ["Ga", 0.4979, 0.997, 0.0062], ["Ga", 0.6653, 0.3317, 0.0067], ["Ga", 0.835, 0.6684, 0.0107], ["Ga", 0.8496, 0.1714, 0.9968], ["N", 0.168, 0.6648, 0.0129], ["N", 0.3351, 0.0071, 0.0127], ["N", 0.1597, 0.1604, 0.014], ["N", 0.3434, 0.4984, 0.0128], ["N", 0.4937, 0.8273, 0.0125], ["N", 0.4992, 0.3327, 0.013], ["N", 0.6676, 0.6705, 0.0142], ["N", 0.8336, 0.0012, 0.0131], ["N", 0.6726, 0.1654, 0.0108], ["N", 0.8313, 0.497, 0.0149], ["N", 0.0074, 0.8321, 0.0145], ["N", 0.0023, 0.3436, 0.0133], ["Ga", 0.167, 0.6662, 0.0529], ["Ga", 0.3317, 0.0007, 0.054], ["Ga", 0.1656, 0.1631, 0.0548], ["Ga", 0.3378, 0.5035, 0.0541], ["Ga", 0.4988, 0.8303, 0.0539], ["Ga", 0.4975, 0.3337, 0.054], ["Ga", 0.6637, 0.6671, 0.0547], ["Ga", 0.8336, 0.9999, 0.0532], ["Ga", 0.6687, 0.1658, 0.0547], ["Ga", 0.8351, 0.499, 0.0559], ["Ga", 0.0041, 0.8363, 0.0551], ["Ga", 0.9974, 0.3349, 0.0543], ["N", 0.0, 0.5, 0.0671], ["N", 0.1667, 0.8333, 0.0671], ["N", 0.0, 0.0, 0.0671], ["N", 0.1667, 0.3333, 0.0671], ["N", 0.3333, 0.6667, 0.0671], ["N", 0.3333, 0.1667, 0.0671], ["N", 0.5, 0.5, 0.0671], ["N", 0.6667, 0.8333, 0.0671], ["N", 0.5, 0.0, 0.0671], ["N", 0.6667, 0.3333, 0.0671], ["N", 0.8333, 0.6667, 0.0671], ["N", 0.8333, 0.1667, 0.0671], ["Ga", 0.0, 0.5, 0.1077], ["Ga", 0.1667, 0.8333, 0.1077], ["Ga", 0.0, 0.0, 0.1077], ["Ga", 0.1667, 0.3333, 0.1077], ["Ga", 0.3333, 0.6667, 0.1077], ["Ga", 0.3333, 0.1667, 0.1077], ["Ga", 0.5, 0.5, 0.1077], ["Ga", 0.6667, 0.8333, 0.1077], ["Ga", 0.5, 0.0, 0.1077], ["Ga", 0.6667, 0.3333, 0.1077], ["Ga", 0.8333, 0.6667, 0.1077], ["Ga", 0.8333, 0.1667, 0.1077], ["N", 0.1667, 0.6667, 0.1209], ["N", 0.3333, 1.0, 0.1209], ["N", 0.1667, 0.1667, 0.1209], ["N", 0.3333, 0.5, 0.1209], ["N", 0.5, 0.8333, 0.1209], ["N", 0.5, 0.3333, 0.1209], ["N", 0.6667, 0.6667, 0.1209], ["N", 0.8333, 1.0, 0.1209], ["N", 0.6667, 0.1667, 0.1209], ["N", 0.8333, 0.5, 0.1209], ["N", 0.0, 0.8333, 0.1209], ["N", 1.0, 0.3333, 0.1209], ["Ga", 0.1667, 0.6667, 0.1615], ["Ga", 0.3333, 1.0, 0.1615], ["Ga", 0.1667, 0.1667, 0.1615], ["Ga", 0.3333, 0.5, 0.1615], ["Ga", 0.5, 0.8333, 0.1615], ["Ga", 0.5, 0.3333, 0.1615], ["Ga", 0.6667, 0.6667, 0.1615], ["Ga", 0.8333, 1.0, 0.1615], ["Ga", 0.6667, 0.1667, 0.1615], ["Ga", 0.8333, 0.5, 0.1615], ["Ga", 0.0, 0.8333, 0.1615], ["Ga", 1.0, 0.3333, 0.1615], ["N", 0.0, 0.5, 0.1747], ["N", 0.1667, 0.8333, 0.1747], ["N", 0.0, 0.0, 0.1747], ["N", 0.1667, 0.3333, 0.1747], ["N", 0.3333, 0.6667, 0.1747], ["N", 0.3333, 0.1667, 0.1747], ["N", 0.5, 0.5, 0.1747], ["N", 0.6667, 0.8333, 0.1747], ["N", 0.5, 0.0, 0.1747], ["N", 0.6667, 0.3333, 0.1747], ["N", 0.8333, 0.6667, 0.1747], ["N", 0.8333, 0.1667, 0.1747], ["Ga", 0.0, 0.5, 0.2153], ["Ga", 0.1667, 0.8333, 0.2153], ["Ga", 0.0, 0.0, 0.2153], ["Ga", 0.1667, 0.3333, 0.2153], ["Ga", 0.3333, 0.6667, 0.2153], ["Ga", 0.3333, 0.1667, 0.2153], ["Ga", 0.5, 0.5, 0.2153], ["Ga", 0.6667, 0.8333, 0.2153], ["Ga", 0.5, 0.0, 0.2153], ["Ga", 0.6667, 0.3333, 0.2153], ["Ga", 0.8333, 0.6667, 0.2153], ["Ga", 0.8333, 0.1667, 0.2153], ["N", 0.1667, 0.6667, 0.2286], ["N", 0.3333, 1.0, 0.2286], ["N", 0.1667, 0.1667, 0.2286], ["N", 0.3333, 0.5, 0.2286], ["N", 0.5, 0.8333, 0.2286], ["N", 0.5, 0.3333, 0.2286], ["N", 0.6667, 0.6667, 0.2286], ["N", 0.8333, 1.0, 0.2286], ["N", 0.6667, 0.1667, 0.2286], ["N", 0.8333, 0.5, 0.2286], ["N", 0.0, 0.8333, 0.2286], ["N", 1.0, 0.3333, 0.2286], ["H", 0.3333, 1.0, 0.2497], ["H", 0.1667, 0.1667, 0.2497], ["H", 0.3333, 0.5, 0.2497], ["H", 0.5, 0.8333, 0.2497], ["H", 0.6667, 0.6667, 0.2497], ["H", 0.6667, 0.1667, 0.2497], ["H", 0.8333, 0.5, 0.2497], ["H", 0.0, 0.8333, 0.2497], ["H", 1.0, 0.3333, 0.2497], ["O", 0.2512, 0.4553, 0.7529], ["Sr", 0.442, 0.9488, 0.7109], ["La", 0.1682, 0.6678, 0.927], ["O", 0.2279, 0.7204, 0.7954], ["La", 0.3063, 0.5508, 0.7073], ["La", 0.3521, 0.3055, 0.766], ["O", 0.3524, 0.4235, 0.9097], ["La", 0.8758, 0.2921, 0.7005], ["O", 0.9639, 0.5439, 0.9616], ["O", 0.2743, 0.5298, 0.8452], ["O", 0.9322, 0.2479, 0.8652], ["La", 0.2554, 0.7869, 0.6472], ["O", 0.0605, 0.7946, 0.9022], ["O", 0.7999, 0.8909, 0.7672], ["O", 0.3654, 0.0786, 0.9023], ["O", 0.1564, 0.8957, 0.6178], ["O", 0.3715, 0.1289, 0.7351], ["O", 0.3133, 0.238, 0.8627], ["O", 0.4548, 0.9848, 0.6205], ["O", 0.6749, 0.8583, 0.6203], ["La", 0.6366, 0.5087, 0.7054], ["O", 0.6551, 0.8399, 0.962], ["O", 0.079, 0.4317, 0.9112], ["Sr", 0.7606, 0.8821, 0.7154], ["O", 0.0242, 0.7196, 0.6671], ["O", 0.099, 0.3951, 0.6797], ["O", 0.3873, 0.3983, 0.69], ["Sr", 0.381, 0.7002, 0.7655], ["O", 0.2929, 0.5977, 0.961], ["La", 0.4974, 0.3342, 0.9021], ["O", 0.8821, 0.3343, 0.7458], ["O", 0.9106, 0.1962, 0.9614], ["La", 0.0345, 0.3064, 0.7739], ["O", 0.5051, 0.4627, 0.8032], ["O", 0.3043, 0.2035, 0.9621], ["O", 0.5511, 0.6559, 0.7317], ["O", 0.5944, 0.5044, 0.8616], ["O", 0.1548, 0.1522, 0.6495], ["La", 0.8387, 0.3238, 0.903], ["Sr", 0.0225, 0.6058, 0.7667], ["Sr", 0.389, 0.1677, 0.6386], ["O", 0.3731, 0.7625, 0.9018], ["O", 0.0594, 0.1023, 0.9046], ["Sr", 0.5009, 0.6655, 0.9283], ["O", 0.2969, 0.9097, 0.8445], ["O", 0.7231, 0.7107, 0.6746], ["O", 0.9738, 0.9355, 0.963], ["O", 0.4269, 0.4346, 0.6193], ["O", 0.7463, 0.4765, 0.9104], ["O", 0.5226, 0.9601, 0.7592], ["La", 0.6734, 0.6422, 0.7709], ["O", 0.5549, 0.7292, 0.7973], ["O", 0.6288, 0.2423, 0.8672], ["La", 0.172, 0.3379, 0.8763], ["O", 0.954, 0.8762, 0.8409], ["Sr", 0.1759, 0.3417, 0.9454], ["La", 0.5062, 0.636, 0.8406], ["O", 0.8263, 0.6815, 0.6193], ["La", 0.8318, 0.9933, 0.9326], ["La", 0.842, 0.5087, 0.644], ["O", 0.3297, 0.6449, 0.6201], ["La", 0.1791, 0.0042, 0.9341], ["Sr", 0.6745, 0.0548, 0.6435], ["La", 0.8208, 0.304, 0.8328], ["La", 0.2275, 0.1519, 0.7021], ["O", 0.2203, 0.7071, 0.725], ["La", 0.058, 0.794, 0.716], ["O", 0.2713, 0.1455, 0.8023], ["O", 0.0028, 0.9531, 0.6964], ["La", 0.4909, 0.2891, 0.8318], ["O", 0.6112, 0.8954, 0.845], ["O", 0.1097, 0.16, 0.7516], ["Sr", 0.3263, 0.9642, 0.789], ["O", 0.9964, 0.4553, 0.8039], ["O", 0.3054, 0.9989, 0.6769], ["O", 0.8437, 0.6491, 0.7326], ["O", 0.2077, 0.8458, 0.9618], ["La", 0.1719, 0.9925, 0.8656], ["O", 0.7539, 0.7803, 0.9045], ["La", 0.5343, 0.6579, 0.6456], ["La", 0.6663, 0.97, 0.797], ["Sr", 0.8398, 0.9967, 0.8653], ["La", 0.1577, 0.6484, 0.838], ["La", 0.8346, 0.656, 0.8747], ["O", 0.7144, 0.0738, 0.9042], ["La", 0.0176, 0.9852, 0.7895], ["O", 0.0234, 0.5047, 0.6207], ["O", 0.6074, 0.1849, 0.8037], ["O", 0.711, 0.0644, 0.6938], ["Sr", 0.6244, 0.2237, 0.7552], ["O", 0.9002, 0.1347, 0.8063], ["O", 0.9274, 0.5182, 0.8588], ["La", 0.9691, 0.8856, 0.6496], ["O", 0.9011, 0.1864, 0.62], ["O", 0.575, 0.5223, 0.9607], ["O", 0.6494, 0.3091, 0.6214], ["O", 0.5839, 0.4159, 0.7494], ["La", 0.1377, 0.3411, 0.6379], ["O", 0.4199, 0.747, 0.6753], ["La", 0.4971, 0.979, 0.8802], ["O", 0.0802, 0.8482, 0.7669], ["O", 0.7454, 0.3839, 0.6851], ["Sr", 0.8173, 0.6522, 0.9447]]}, "structure_after_r2scan": {"lattice_angstrom": [[9.567, 5.524, 0.0], [-9.567, 5.524, 0.0], [0.0, 0.0, 48.251]], "sites_fractional": [["Ga", 0.0042, 0.5043, 0.5833], ["Ga", 0.1624, 0.8389, 0.5823], ["Ga", 0.9953, 0.9954, 0.575], ["Ga", 0.1676, 0.3377, 0.5716], ["Ga", 0.3323, 0.6675, 0.5839], ["Ga", 0.3351, 0.1649, 0.5737], ["Ga", 0.4894, 0.489, 0.5834], ["Ga", 0.6637, 0.8328, 0.583], ["Ga", 0.4972, 0.9989, 0.584], ["Ga", 0.6692, 0.3306, 0.5839], ["Ga", 0.8264, 0.6651, 0.5821], ["Ga", 0.8435, 0.1695, 0.5846], ["N", 0.1676, 0.6729, 0.5691], ["N", 0.3329, 0.9987, 0.5668], ["N", 0.1654, 0.1656, 0.5677], ["N", 0.3339, 0.5031, 0.5667], ["N", 0.4979, 0.8338, 0.5689], ["N", 0.502, 0.3315, 0.5675], ["N", 0.6564, 0.6606, 0.5691], ["N", 0.832, 0.9998, 0.5678], ["N", 0.6714, 0.1641, 0.5701], ["N", 0.8339, 0.5, 0.5691], ["N", 0.9945, 0.8305, 0.5666], ["N", 0.9999, 0.336, 0.5671], ["Ga", 0.1671, 0.6671, 0.5289], ["Ga", 0.334, 0.9969, 0.5269], ["Ga", 0.1662, 0.1656, 0.5252], ["Ga", 0.3373, 0.5047, 0.5267], ["Ga", 0.4996, 0.8336, 0.5289], ["Ga", 0.5038, 0.3362, 0.5272], ["Ga", 0.6656, 0.6665, 0.5288], ["Ga", 0.8302, 0.9998, 0.5275], ["Ga", 0.6667, 0.1659, 0.5295], ["Ga", 0.8335, 0.4999, 0.5288], ["Ga", 0.9991, 0.8303, 0.5268], ["Ga", 0.9959, 0.3338, 0.5269], ["N", 0.0, 0.5, 0.5144], ["N", 0.1667, 0.8333, 0.5144], ["N", 0.0, 0.0, 0.5144], ["N", 0.1667, 0.3333, 0.5144], ["N", 0.3333, 0.6667, 0.5144], ["N", 0.3333, 0.1667, 0.5144], ["N", 0.5, 0.5, 0.5144], ["N", 0.6667, 0.8333, 0.5144], ["N", 0.5, 0.0, 0.5144], ["N", 0.6667, 0.3333, 0.5144], ["N", 0.8333, 0.6667, 0.5144], ["N", 0.8333, 0.1667, 0.5144], ["Ga", 0.0, 0.5, 0.4738], ["Ga", 0.1667, 0.8333, 0.4738], ["Ga", 0.0, 0.0, 0.4738], ["Ga", 0.1667, 0.3333, 0.4738], ["Ga", 0.3333, 0.6667, 0.4738], ["Ga", 0.3333, 0.1667, 0.4738], ["Ga", 0.5, 0.5, 0.4738], ["Ga", 0.6667, 0.8333, 0.4738], ["Ga", 0.5, 0.0, 0.4738], ["Ga", 0.6667, 0.3333, 0.4738], ["Ga", 0.8333, 0.6667, 0.4738], ["Ga", 0.8333, 0.1667, 0.4738], ["N", 0.1667, 0.6667, 0.4606], ["N", 0.3333, 1.0, 0.4606], ["N", 0.1667, 0.1667, 0.4606], ["N", 0.3333, 0.5, 0.4606], ["N", 0.5, 0.8333, 0.4606], ["N", 0.5, 0.3333, 0.4606], ["N", 0.6667, 0.6667, 0.4606], ["N", 0.8333, 1.0, 0.4606], ["N", 0.6667, 0.1667, 0.4606], ["N", 0.8333, 0.5, 0.4606], ["N", 0.0, 0.8333, 0.4606], ["N", 1.0, 0.3333, 0.4606], ["Ga", 0.1667, 0.6667, 0.42], ["Ga", 0.3333, 1.0, 0.42], ["Ga", 0.1667, 0.1667, 0.42], ["Ga", 0.3333, 0.5, 0.42], ["Ga", 0.5, 0.8333, 0.42], ["Ga", 0.5, 0.3333, 0.42], ["Ga", 0.6667, 0.6667, 0.42], ["Ga", 0.8333, 1.0, 0.42], ["Ga", 0.6667, 0.1667, 0.42], ["Ga", 0.8333, 0.5, 0.42], ["Ga", 0.0, 0.8333, 0.42], ["Ga", 1.0, 0.3333, 0.42], ["N", 0.0, 0.5, 0.4067], ["N", 0.1667, 0.8333, 0.4067], ["N", 0.0, 0.0, 0.4067], ["N", 0.1667, 0.3333, 0.4067], ["N", 0.3333, 0.6667, 0.4067], ["N", 0.3333, 0.1667, 0.4067], ["N", 0.5, 0.5, 0.4067], ["N", 0.6667, 0.8333, 0.4067], ["N", 0.5, 0.0, 0.4067], ["N", 0.6667, 0.3333, 0.4067], ["N", 0.8333, 0.6667, 0.4067], ["N", 0.8333, 0.1667, 0.4067], ["Ga", 0.0, 0.5, 0.3662], ["Ga", 0.1667, 0.8333, 0.3662], ["Ga", 0.0, 0.0, 0.3662], ["Ga", 0.1667, 0.3333, 0.3662], ["Ga", 0.3333, 0.6667, 0.3662], ["Ga", 0.3333, 0.1667, 0.3662], ["Ga", 0.5, 0.5, 0.3662], ["Ga", 0.6667, 0.8333, 0.3662], ["Ga", 0.5, 0.0, 0.3662], ["Ga", 0.6667, 0.3333, 0.3662], ["Ga", 0.8333, 0.6667, 0.3662], ["Ga", 0.8333, 0.1667, 0.3662], ["N", 0.1667, 0.6667, 0.3529], ["N", 0.3333, 1.0, 0.3529], ["N", 0.1667, 0.1667, 0.3529], ["N", 0.3333, 0.5, 0.3529], ["N", 0.5, 0.8333, 0.3529], ["N", 0.5, 0.3333, 0.3529], ["N", 0.6667, 0.6667, 0.3529], ["N", 0.8333, 1.0, 0.3529], ["N", 0.6667, 0.1667, 0.3529], ["N", 0.8333, 0.5, 0.3529], ["N", 0.0, 0.8333, 0.3529], ["N", 1.0, 0.3333, 0.3529], ["H", 0.3333, 1.0, 0.3318], ["H", 0.1667, 0.1667, 0.3318], ["H", 0.3333, 0.5, 0.3318], ["H", 0.5, 0.8333, 0.3318], ["H", 0.6667, 0.6667, 0.3318], ["H", 0.6667, 0.1667, 0.3318], ["H", 0.8333, 0.5, 0.3318], ["H", 0.0, 0.8333, 0.3318], ["H", 1.0, 0.3333, 0.3318], ["Ga", 0.001, 0.5101, 0.9964], ["Ga", 0.1659, 0.8279, 0.9979], ["Ga", 0.9922, 0.9869, 0.9989], ["Ga", 0.1656, 0.3316, 0.0089], ["Ga", 0.3297, 0.6591, 0.9962], ["Ga", 0.33, 0.1736, 0.999], ["Ga", 0.5197, 0.5055, 0.9992], ["Ga", 0.6656, 0.8391, 0.9988], ["Ga", 0.4934, 0.9984, 0.0048], ["Ga", 0.6659, 0.339, 0.0037], ["Ga", 0.8097, 0.6515, 0.0022], ["Ga", 0.8492, 0.1738, 0.9957], ["N", 0.1704, 0.6657, 0.0128], ["N", 0.3299, 0.005, 0.0132], ["N", 0.1576, 0.1587, 0.0142], ["N", 0.3421, 0.497, 0.0124], ["N", 0.4932, 0.8314, 0.0124], ["N", 0.498, 0.331, 0.0145], ["N", 0.6626, 0.6781, 0.0164], ["N", 0.8342, 0.0044, 0.0128], ["N", 0.6696, 0.1681, 0.0099], ["N", 0.8325, 0.4975, 0.0147], ["N", 0.9915, 0.8175, 0.0124], ["N", 0.0025, 0.3433, 0.0133], ["Ga", 0.1671, 0.6662, 0.0525], ["Ga", 0.3313, 0.0004, 0.0537], ["Ga", 0.1649, 0.1631, 0.0545], ["Ga", 0.3376, 0.5029, 0.0535], ["Ga", 0.499, 0.8308, 0.0532], ["Ga", 0.4986, 0.3331, 0.0543], ["Ga", 0.6665, 0.6688, 0.0551], ["Ga", 0.8336, 0.9999, 0.0527], ["Ga", 0.6687, 0.1671, 0.0534], ["Ga", 0.835, 0.501, 0.0546], ["Ga", 0.9997, 0.8314, 0.0528], ["Ga", 0.9977, 0.3353, 0.0537], ["N", 0.0, 0.5, 0.0671], ["N", 0.1667, 0.8333, 0.0671], ["N", 0.0, 0.0, 0.0671], ["N", 0.1667, 0.3333, 0.0671], ["N", 0.3333, 0.6667, 0.0671], ["N", 0.3333, 0.1667, 0.0671], ["N", 0.5, 0.5, 0.0671], ["N", 0.6667, 0.8333, 0.0671], ["N", 0.5, 0.0, 0.0671], ["N", 0.6667, 0.3333, 0.0671], ["N", 0.8333, 0.6667, 0.0671], ["N", 0.8333, 0.1667, 0.0671], ["Ga", 0.0, 0.5, 0.1077], ["Ga", 0.1667, 0.8333, 0.1077], ["Ga", 0.0, 0.0, 0.1077], ["Ga", 0.1667, 0.3333, 0.1077], ["Ga", 0.3333, 0.6667, 0.1077], ["Ga", 0.3333, 0.1667, 0.1077], ["Ga", 0.5, 0.5, 0.1077], ["Ga", 0.6667, 0.8333, 0.1077], ["Ga", 0.5, 0.0, 0.1077], ["Ga", 0.6667, 0.3333, 0.1077], ["Ga", 0.8333, 0.6667, 0.1077], ["Ga", 0.8333, 0.1667, 0.1077], ["N", 0.1667, 0.6667, 0.1209], ["N", 0.3333, 1.0, 0.1209], ["N", 0.1667, 0.1667, 0.1209], ["N", 0.3333, 0.5, 0.1209], ["N", 0.5, 0.8333, 0.1209], ["N", 0.5, 0.3333, 0.1209], ["N", 0.6667, 0.6667, 0.1209], ["N", 0.8333, 1.0, 0.1209], ["N", 0.6667, 0.1667, 0.1209], ["N", 0.8333, 0.5, 0.1209], ["N", 0.0, 0.8333, 0.1209], ["N", 1.0, 0.3333, 0.1209], ["Ga", 0.1667, 0.6667, 0.1615], ["Ga", 0.3333, 1.0, 0.1615], ["Ga", 0.1667, 0.1667, 0.1615], ["Ga", 0.3333, 0.5, 0.1615], ["Ga", 0.5, 0.8333, 0.1615], ["Ga", 0.5, 0.3333, 0.1615], ["Ga", 0.6667, 0.6667, 0.1615], ["Ga", 0.8333, 1.0, 0.1615], ["Ga", 0.6667, 0.1667, 0.1615], ["Ga", 0.8333, 0.5, 0.1615], ["Ga", 0.0, 0.8333, 0.1615], ["Ga", 1.0, 0.3333, 0.1615], ["N", 0.0, 0.5, 0.1747], ["N", 0.1667, 0.8333, 0.1747], ["N", 0.0, 0.0, 0.1747], ["N", 0.1667, 0.3333, 0.1747], ["N", 0.3333, 0.6667, 0.1747], ["N", 0.3333, 0.1667, 0.1747], ["N", 0.5, 0.5, 0.1747], ["N", 0.6667, 0.8333, 0.1747], ["N", 0.5, 0.0, 0.1747], ["N", 0.6667, 0.3333, 0.1747], ["N", 0.8333, 0.6667, 0.1747], ["N", 0.8333, 0.1667, 0.1747], ["Ga", 0.0, 0.5, 0.2153], ["Ga", 0.1667, 0.8333, 0.2153], ["Ga", 0.0, 0.0, 0.2153], ["Ga", 0.1667, 0.3333, 0.2153], ["Ga", 0.3333, 0.6667, 0.2153], ["Ga", 0.3333, 0.1667, 0.2153], ["Ga", 0.5, 0.5, 0.2153], ["Ga", 0.6667, 0.8333, 0.2153], ["Ga", 0.5, 0.0, 0.2153], ["Ga", 0.6667, 0.3333, 0.2153], ["Ga", 0.8333, 0.6667, 0.2153], ["Ga", 0.8333, 0.1667, 0.2153], ["N", 0.1667, 0.6667, 0.2286], ["N", 0.3333, 1.0, 0.2286], ["N", 0.1667, 0.1667, 0.2286], ["N", 0.3333, 0.5, 0.2286], ["N", 0.5, 0.8333, 0.2286], ["N", 0.5, 0.3333, 0.2286], ["N", 0.6667, 0.6667, 0.2286], ["N", 0.8333, 1.0, 0.2286], ["N", 0.6667, 0.1667, 0.2286], ["N", 0.8333, 0.5, 0.2286], ["N", 0.0, 0.8333, 0.2286], ["N", 1.0, 0.3333, 0.2286], ["H", 0.3333, 1.0, 0.2497], ["H", 0.1667, 0.1667, 0.2497], ["H", 0.3333, 0.5, 0.2497], ["H", 0.5, 0.8333, 0.2497], ["H", 0.6667, 0.6667, 0.2497], ["H", 0.6667, 0.1667, 0.2497], ["H", 0.8333, 0.5, 0.2497], ["H", 0.0, 0.8333, 0.2497], ["H", 1.0, 0.3333, 0.2497], ["O", 0.2554, 0.4648, 0.7505], ["Sr", 0.4547, 0.964, 0.7114], ["La", 0.1884, 0.6798, 0.926], ["O", 0.2451, 0.7226, 0.7935], ["La", 0.315, 0.5631, 0.7062], ["La", 0.3686, 0.3228, 0.7645], ["O", 0.3783, 0.4332, 0.9106], ["La", 0.8801, 0.2945, 0.6997], ["O", 0.9799, 0.5505, 0.9614], ["O", 0.2897, 0.5335, 0.8446], ["O", 0.9527, 0.2614, 0.8669], ["La", 0.2701, 0.8074, 0.6488], ["O", 0.0708, 0.8013, 0.9046], ["O", 0.8203, 0.9041, 0.7665], ["O", 0.3795, 0.0809, 0.9023], ["O", 0.1559, 0.8947, 0.617], ["O", 0.3894, 0.1541, 0.7312], ["O", 0.3261, 0.2403, 0.8618], ["O", 0.4666, 0.0006, 0.6208], ["O", 0.676, 0.8532, 0.6201], ["La", 0.6463, 0.5123, 0.7061], ["O", 0.6613, 0.8376, 0.9619], ["O", 0.1003, 0.4455, 0.9115], ["Sr", 0.7694, 0.885, 0.7154], ["O", 0.0359, 0.7292, 0.6672], ["O", 0.1085, 0.395, 0.6802], ["O", 0.4079, 0.422, 0.6844], ["Sr", 0.4028, 0.7089, 0.7643], ["O", 0.3136, 0.6064, 0.9604], ["La", 0.518, 0.337, 0.8986], ["O", 0.8921, 0.3371, 0.7447], ["O", 0.9121, 0.2025, 0.9604], ["La", 0.0446, 0.3106, 0.7733], ["O", 0.5135, 0.4744, 0.8018], ["O", 0.3205, 0.2195, 0.9636], ["O", 0.5627, 0.6568, 0.7322], ["O", 0.6125, 0.5132, 0.8593], ["O", 0.1661, 0.1605, 0.6488], ["La", 0.8586, 0.3259, 0.906], ["Sr", 0.042, 0.6103, 0.7651], ["Sr", 0.4212, 0.2087, 0.6429], ["O", 0.3884, 0.7706, 0.9], ["O", 0.0795, 0.1198, 0.9076], ["Sr", 0.516, 0.6798, 0.9245], ["O", 0.3107, 0.915, 0.8432], ["O", 0.7322, 0.7113, 0.6738], ["O", 0.9899, 0.9463, 0.9626], ["O", 0.4242, 0.4303, 0.6183], ["O", 0.7633, 0.4797, 0.9095], ["O", 0.5324, 0.9693, 0.7591], ["La", 0.6959, 0.6523, 0.7712], ["O", 0.5758, 0.7434, 0.7963], ["O", 0.6358, 0.2469, 0.8665], ["La", 0.1924, 0.3483, 0.8766], ["O", 0.9714, 0.8848, 0.8413], ["Sr", 0.1915, 0.3473, 0.9441], ["La", 0.5226, 0.6467, 0.8391], ["O", 0.831, 0.687, 0.6189], ["La", 0.8438, 0.9956, 0.9319], ["La", 0.8527, 0.5211, 0.6448], ["O", 0.329, 0.644, 0.6207], ["La", 0.1994, 0.0196, 0.9342], ["Sr", 0.6751, 0.0401, 0.6454], ["La", 0.8374, 0.3145, 0.8337], ["La", 0.2321, 0.1652, 0.7019], ["O", 0.237, 0.7208, 0.7228], ["La", 0.072, 0.8085, 0.7169], ["O", 0.2936, 0.1573, 0.7994], ["O", 0.0113, 0.9639, 0.6957], ["La", 0.5033, 0.2971, 0.8292], ["O", 0.6307, 0.91, 0.844], ["O", 0.1258, 0.167, 0.7499], ["Sr", 0.342, 0.9669, 0.7898], ["O", 0.006, 0.459, 0.8027], ["O", 0.3146, 0.007, 0.676], ["O", 0.8565, 0.6593, 0.7316], ["O", 0.2237, 0.8549, 0.9624], ["La", 0.1888, 0.9962, 0.8655], ["O", 0.7669, 0.7867, 0.9043], ["La", 0.539, 0.6535, 0.6469], ["La", 0.6872, 0.9818, 0.796], ["Sr", 0.8605, 0.0123, 0.8633], ["La", 0.1732, 0.6516, 0.8363], ["La", 0.848, 0.6632, 0.8731], ["O", 0.7296, 0.0774, 0.9037], ["La", 0.0385, 0.997, 0.7886], ["O", 0.0176, 0.4934, 0.6204], ["O", 0.6281, 0.1967, 0.8038], ["O", 0.7199, 0.0677, 0.6947], ["Sr", 0.6386, 0.2324, 0.7555], ["O", 0.9219, 0.1418, 0.8076], ["O", 0.9455, 0.5375, 0.8561], ["La", 0.9798, 0.8944, 0.6499], ["O", 0.9026, 0.1766, 0.62], ["O", 0.6625, 0.5377, 0.9733], ["O", 0.6578, 0.3307, 0.6209], ["O", 0.6056, 0.4267, 0.7506], ["La", 0.148, 0.3476, 0.6381], ["O", 0.4432, 0.7679, 0.6743], ["La", 0.5153, 0.9887, 0.8779], ["O", 0.0991, 0.8551, 0.7665], ["O", 0.7446, 0.3819, 0.6834], ["Sr", 0.8591, 0.6711, 0.9406]]}, "definitions": "The barrier for holes is the channel's valence edge less the insulator's, and that for electrons is the insulator's conduction edge less the channel's. By our own rule, the glass's valence edge passes over one filled level for every 20 anions, which in oxides usually puts it 0.2 to 0.7 eV under the highest, and with nitrogen can put it further. Its conduction edge passes over up to as many empty levels that are spread over fewer than ten atoms.", "notes_on_the_results": {"caveats": ["Half or more of this design's stacks partly crystallised, so its mean barriers aren't those of a wholly amorphous insulator."]}, "run_times": ["r²SCAN and HSE06 on the channel's crystal (4 atoms): 11 s on 16 vCPUs (Intel Xeon).", "melt, quench and vibrations of the glass with PET-MAD, 6 runs (94 atoms): 1,243 to 1,308 s each on 4 vCPUs (AMD EPYC).", "r²SCAN relaxation of the glass in the DFT code, 6 runs (94 atoms): 327 to 1,416 s each on 16 vCPUs (Intel Xeon).", "levels of the glass in the DFT code, once with HSE06 and twice with dielectric-dependent PBE0, 6 runs (94 atoms): 475 to 871 s each on 16 vCPUs (Intel Xeon).", "melt and quench of the insulator on the channel with PET-MAD, 10 runs (271 atoms): 1,088 to 3,367 s each on 16 vCPUs (AMD EPYC).", "r²SCAN relaxation of the stack in the DFT code, 10 runs (361 atoms): 724 to 1,873 s each on 16 vCPUs (Intel Xeon)."]}